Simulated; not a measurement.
{"formula": "TbPtSb", "space_group": "F-43m", "property": "point defect", "of": {"defect": "Sn on Sb's site"}, "method": {"name": "HSE06 supercell at one k-point, with the atoms held where r²SCAN left them after a search in PBEsol, and corrected for its size", "program": "VASP 6.6.1, with our DFT code for the band gap and the permittivities, and pydefect 0.10.1 for the correction"}, "notes": ["Charges from +1 to −1 were calculated, in a supercell of 48 atoms whose images lie 11.4 Å apart. There, at one mean-value k-point, away from Γ, VASP relaxed eight defect structures with PBEsol, and then, with r²SCAN, the best at each charge that the defect held. A relaxation stops, often at its first step in the second functional, once it is predicted to gain under 4 meV more in the first or 8 meV in the second, and that gain is counted. One that runs out of steps may have up to 50 meV left. The size correction (after Kumagai and Oba) uses a static permittivity of 19.3. Across a direct gap of only 0.47 eV that permittivity may be too large, and so the correction too small.", "This method can miss carriers that trap themselves on low-spin Co in its oxides, so it may miss one on Pt here, and a shallow level may in truth be deep.", "Only the nearest neighbours are listed, so longer bonds may be left out.", "A shallow level's depth isn't the hybrid's own, since the model takes its mass and permittivity from the study in r²SCAN.", "The remaining notes are on the crystal's structure and ground state.", "Tb is calculated as trivalent, with its 4f electrons held in the core, so their moment and levels are left out. Its PAW file is pslibrary's, regenerated with an added f projector that was set by agreement with VASP.", "The ground state's band edges weren't searched for again with spin–orbit coupling, so its gap with that may be too wide. The ground state's two gaps alone don't show whether spin–orbit coupling has inverted the bands.", "With spin–orbit coupling a gap in r²SCAN is usually too narrow, unless the bands are inverted, so it needn't be nearer the real one than the gap without.", "The ground state's values with spin–orbit coupling are our DFT code's without it, plus the changes that VASP finds in r²SCAN, since our DFT code can't add it with our PAW files that hold 4f electrons in the core."], "caution": "Some of these results are doubtful; see the notes after them.", "values": {"host_band_gap_eV": 0.81, "stable_charges": [0, -1], "transition_levels": [{"charges": "0/-1", "above_valence_band_eV": 0.01, "below_conduction_band_eV": 0.8, "kind": "shallow acceptor"}]}, "structure": {"cell": {"a": 6.59}, "sites": [["Tb", "4a", 0, 0, 0], ["Pt", "4c", 0.25, 0.25, 0.25], ["Sb", "4b", 0.5, 0.5, 0.5]], "relaxed_in": "r²SCAN", "starting_structure": "a calculated one from the Materials Project"}, "ground_state": {"method": "r²SCAN", "program": "our DFT code", "energy_above_hull_meV_per_atom": 0, "magnetic_order_without_4f_moments": "none"}, "notes_on_the_results": {"notes": ["VASP then ran HSE06 on two of the defect's structures and on the perfect cell, with the atoms held. Those are the states that were stable in r²SCAN or might become so, and the hybrid hasn't tested any other charge. The valence-band top is the perfect cell's highest level, moved by r²SCAN's step from its k-point to the true top, and the gap of 0.8 eV is HSE06's by our DFT code. These values leave out spin–orbit coupling, which narrows the ground state's gap by 0.24 eV. The 4f electrons of Tb are held in the core, so any band edge, level or trapping that they would bring is left out.", "As the Fermi level rises through the gap, the defect's charge goes from 0 to −1. (0/−1) is shallow: no deeper state of its hole was found, and a hydrogen-like model with a calculated band mass of 0.32 free-electron masses binds it by roughly 0.012 eV. No positive state was found to be stable in the gap.", "Counting from the valence-band top, the study from r²SCAN's energies, in the same gap, has (0/−1) shallow, about 0.012 eV from the valence-band top by a hydrogen-like model.", "At a charge of −1, it has 4 Pt at 2.85 Å and 6 Tb at 3.28 Å, where Sb had 4 Pt at 2.85 Å and 6 Tb at 3.29 Å.", "In HSE06 some of the charge is in a band at a charge of 0, so that state is left out.", "These further numbers aren't settled. A state at a charge of 0 isn't counted, since some of the charge is in a band. If it is counted, then by HSE06's own states, at 0 and −1, (0/−1) lies 0.27 eV inside the valence band. The energy of so spread a hole depends on the cell. At its one k-point, the perfect crystal's highest filled level lies 0.55 eV below the valence-band top, and the hole gains up to 0.11 eV by exchange with itself.", "The remaining notes are on the crystal's structure and ground state.", "Without spin–orbit coupling, a narrow gap in r²SCAN of a compound of Sb, Te, Hg or Tl can be too wide as well as too narrow."], "on_the_method": {"known_error": "Only two deep acceptors' levels were checked, which were 0.06 and 0.13 eV deeper than measured."}}, "run_times": {"this_property": ["Our DFT code, r²SCAN single point (3 atoms, 5×5×5 k-mesh): 4 s on 4 vCPUs (Intel Xeon).", "Our DFT code, HSE06 single point (3 atoms, 6×6×6 k-mesh): 20 s on 16 vCPUs (Intel Xeon).", "Our DFT code, r²SCAN single point with band energies (3 atoms, 7×7×7 k-mesh, bands at 4 k-points): 6 s on 4 vCPUs (Intel Xeon).", "Our DFT code, r²SCAN DFPT Γ-point phonons, permittivity and Born charges with their ground state (3 atoms, 8×8×8 k-mesh, 10×10×10 non-uniform k-mesh for the field's response in a reduced basis): 2.0 min on 4 vCPUs (AMD EPYC).", "pydefect, finite-size charge corrections, 8 runs: 2 s each on 4 vCPUs (AMD EPYC), summing to 16 s.", "Its runs, timed or not, include those on the perfect crystal, and the semilocal search for the defect's structures."]}}